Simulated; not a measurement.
{"formula": "Zr6MnCu", "space_group": "I4/mmm", "property": "orbital make-up of the electronic states", "method": {"name": "r²SCAN, with Löwdin's projections of the states", "program": "our DFT code", "known_error": "In our tests on 61 crystals, our DFT code and VASP agreed within 0.05 eV on a centre and 1 point on a share nine times in ten, but another choice of orbitals often changes a share by 10 to 60% of itself, and typically moves a centre by 0.1 eV, or by 0.3 for an early metal's d and 0.7 for a metal's p."}, "notes": ["Our DFT code projects the states on free atoms' orbitals, made orthogonal by Löwdin's method, and our own script averages over energy, so counts and shares are approximate.", "A shell's centre is the mean energy of the middle 80% of its filled states, over all its element's atoms, and its marks are the means around their 10% and 90% points. Its count includes its share of the bonds, so a formally empty shell has one too.", "Energies are from the Fermi level, and states are counted down to −12 eV, or −17 for Zr 4d. A shell may have gaps between its marks, so its centre is a mean and needn't be a level. Weight in a distant band can pull a mark far out, and the centre too.", "Densities of states are of both spins, and are converged to about 5%, except beside narrow peaks and in dips. Those at the Fermi level are averaged over about 0.1 eV, so beside a steep edge they take in its tail.", "The rest of the states lies in shells that aren't named, such as most elements' outer s, or in no orbital, as between the atoms. Most metals' empty p shells aren't projected on, so their neighbours' counts and shares take in part of that weight.", "The remaining notes are on the crystal's structure and ground state.", "r²SCAN can give a metal moments that are too large, or that the real one lacks, and can choose the wrong order."], "structure": {"cell": {"a": 4.685, "c": 14.938}, "sites": [["Zr", "4e", 0, 0, 0.2474], ["Zr", "8g", 0, 0.5, 0.1089], ["Mn", "2a", 0, 0, 0], ["Cu", "2b", 0, 0, 0.5]], "relaxed_in": "r²SCAN", "starting_structure": "a calculated one from the Alexandria database"}, "values": {"filled_shells": {"Zr 4d": {"electrons_per_atom": 3.2, "centre_eV": -1.52, "lower_mark_eV": -3.4, "upper_mark_eV": -0.3}, "Mn 3d": {"electrons_per_atom": 5.7, "centre_eV": -2.62, "lower_mark_eV": -3.7, "upper_mark_eV": -0.6}, "Cu 3d": {"electrons_per_atom": 9.6, "centre_eV": -3.41, "lower_mark_eV": -3.8, "upper_mark_eV": -2.4}}, "states_at_the_fermi_level_per_eV_per_atom": 0.83, "mean_states_per_eV_per_atom_in_ranges_from_the_fermi_level": {"−1.5 to 0 eV": 1.11, "−0.3 to 0 eV": 0.88, "0 to 0.3 eV": 1.08, "0 to 1.5 eV": 1.12}, "shares_at_the_fermi_level_percent": {"Zr 4d": 70, "Mn 3d": 10, "Cu 3d": 2, "the rest": 18}, "states_at_the_fermi_level_per_eV_per_atom_of_its_element": {"Zr 4d": 0.77, "Mn 3d": 0.67, "Cu 3d": 0.11}}, "ground_state": {"method": "r²SCAN", "program": "our DFT code", "energy_above_hull_meV_per_atom": 89, "magnetic_order": "ferromagnetic"}, "notes_on_the_results": {"notes": ["Within 1.5 eV of the Fermi level the density of states, per eV and atom and averaged over about 0.1 eV, is highest (1.48) at +0.45 eV. Within 1.5 eV of the Fermi level it is lowest (0.83) at the Fermi level."]}, "run_times": {"this_property": ["Our DFT code, r²SCAN single point with density of states (8 atoms, 8×8×8 k-mesh, 15×15×15 k-mesh for the density of states, spin-polarised): 44 s on 16 vCPUs (AMD EPYC)."]}}